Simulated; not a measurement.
{"formula": "CoPdO2", "space_group": "R-3m", "property": "relaxed structure and ground state", "method": {"name": "r²SCAN", "program": "dft", "in_general": "The crystal is relaxed with density functional theory in a plane-wave PAW code, using r²SCAN, a meta-GGA functional, with spin. DFT starts from a learned potential's guess (PET-MAD or PET-OMat) where that lies near the starting structure, and from the starting structure too where the guess goes far. A few collinear magnetic orders are tried wherever a moment survives, and the relaxation keeps the starting symmetry unless such an order lowers it. All this is at 0 K, for perfectly ordered crystals, without zero-point energy, spin–orbit coupling, a Hubbard U or long-range dispersion forces."}, "values": {"volume_Å3_per_atom": 10.23, "density_g_per_cm3": 8.01, "formation_energy_eV_per_atom": -1.07, "cohesive_energy_eV_per_atom": 4.7, "band_gap_eV": 0.0, "magnetic_order": "none"}, "structure": {"cell": {"a": 2.825, "c": 17.749}, "sites": [["Co", "3a", 0, 0, 0], ["Pd", "3b", 0, 0, 0.5], ["O", "6c", 0, 0, 0.3874]], "relaxed_in": "r²SCAN", "starting_structure": "a calculated one from the Materials Project", "before_relaxation": {"space_group": "R-3m", "cell": {"a": 2.863, "c": 17.873}, "sites": [["Co", "3a", 0, 0, 0], ["Pd", "3b", 0, 0, 0.5], ["O", "6c", 0, 0, 0.3875]]}}, "notes_on_the_results": {"notes": ["Relaxed CoPdO₂: space group R-3m, 4 atoms in the primitive cell, 10.23 Å³ per atom, 8.01 g/cm³", "Neighbours: Co has 6 O at 1.89 Å [CoO₆ octahedron, angles 83 to 97°]. Pd has 2 O at 2.00 Å (180° apart) and 6 Pd at 2.83 Å. O has 3 Co at 1.89 Å and 1 Pd at 2.00 Å. The shortest Co–Co distance is 2.83 Å and Co–Pd 3.38 Å.", "Formation energy: −1.070 eV per atom, from ferromagnetic fcc Co (space group Fm-3m, lower in r²SCAN than its usual form), fcc Pd (space group Fm-3m, ferromagnetic in r²SCAN, unlike the real metal; the moments lower it by about 10 meV per atom) and O₂ molecules.", "Magnetism: no moments.", "This is the lowest state found from 11 collinear starts. On the structure relaxed from parallel spins, rougher runs with fewer k-points give the states these energies in meV per Pd: parallel, −1.8; no moments, 0. With each relaxed and with the full k-points, the lowest of them loses its moments.", "Band gap (r²SCAN): none, so it is a metal. The density of states at the Fermi level, averaged over about 0.1 eV, is 0.12 per eV per atom."]}, "run_times": {"this_calculation": ["r²SCAN single point, 13 runs: from 4 s (4 atoms, 400 k-points, spin-polarised, light settings) to 14 s (8 atoms, 200 k-points, spin-polarised, light settings) on 4 vCPUs, summing to 1.9 min.", "r²SCAN relaxation, 7 runs (4 atoms): from 6 s (1,323 k-points, spin-polarised, 6 steps) to 56 s (6,125 k-points, spin-polarised, 7 steps) on 16 vCPUs, summing to 2.4 min.", "r²SCAN relaxation (4 atoms, 800 k-points, spin-polarised, 6 steps): 16 s on 4 vCPUs (Intel Xeon).", "r²SCAN single point with band energies (4 atoms, 1,323 k-points, bands at 582 k-points): 9 s on 4 vCPUs (AMD EPYC).", "Together these used 48 vCPU-minutes."]}}